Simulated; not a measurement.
{"formula": "Na2TlInS4", "space_group": "P2/m", "property": "orbital make-up of the electronic states", "method": {"name": "r²SCAN, with Löwdin's projections of the states", "program": "our DFT code", "known_error": "In our tests on 61 crystals, our DFT code and VASP agreed within 0.05 eV on a centre and 1 point on a share nine times in ten, but another choice of orbitals often changes a share by 10 to 60% of itself, and typically moves a centre by 0.1 eV, or by 0.3 for an early metal's d and 0.7 for a metal's p."}, "notes": ["Our DFT code projects the states on free atoms' orbitals, made orthogonal by Löwdin's method, and our own script averages over energy, so counts and shares are approximate.", "A shell's centre is the mean energy of the middle 80% of its filled states, over all its element's atoms, and its marks are the means around their 10% and 90% points. Its count includes its share of the bonds, so a formally empty shell has one too.", "Energies are from the valence-band top, and states are counted down to −17 eV. A shell may have gaps between its marks, so its centre is a mean and needn't be a level. Weight in a distant band can pull a mark far out, and the centre too.", "The shares of the highest filled and the lowest empty state are means over any states that are degenerate with them. Those within 0.3 eV can differ, since a flatter band nearby can outweigh that state.", "The rest of the states lies in shells that aren't named, such as most elements' outer s, or in no orbital, as between the atoms. Most metals' empty p shells aren't projected on, so their neighbours' counts and shares take in part of that weight.", "These states are calculated without spin–orbit coupling, which would split In 5p and Tl 6p."], "caution": "The crystal's structure or ground state is in some doubt; see the notes after the results.", "values": {"filled_shells": {"Tl 6s": {"electrons_per_atom": 1.1, "centre_eV": -5.82, "lower_mark_eV": -10.6, "upper_mark_eV": -4.6}, "Tl 6p": {"electrons_per_atom": 1.5, "centre_eV": null, "lower_mark_eV": null, "upper_mark_eV": -1.4}, "In 5s": {"electrons_per_atom": 0.9, "centre_eV": -5.43, "lower_mark_eV": -12.1, "upper_mark_eV": -4.0}, "In 5p": {"electrons_per_atom": 1.5, "centre_eV": null, "lower_mark_eV": null, "upper_mark_eV": -1.5}, "S 3p": {"electrons_per_atom": 4.8, "centre_eV": -1.64, "lower_mark_eV": -4.3, "upper_mark_eV": -0.3}}, "shares_within_0.3_eV_of_the_valence_band_top_percent": {"S 3p": 96, "the rest": 3}, "shares_within_0.3_eV_of_the_conduction_band_bottom_percent": {"S 3p": 41, "Tl 6s": 41, "the rest": 17}, "shares_of_the_highest_filled_state_percent": {"S 3p": 97, "the rest": 3}, "shares_of_the_lowest_empty_state_percent": {"Tl 6s": 42, "S 3p": 38, "the rest": 20}}, "structure": {"cell": {"a": 6.715, "b": 3.869, "c": 7.025, "beta": 108.6}, "sites": [["Na", "1a", 0, 0, 0], ["Na", "1e", 0.5, 0.5, 0], ["Tl", "1f", 0, 0.5, 0.5], ["In", "1g", 0.5, 0, 0.5], ["S", "2m", 0.2487, 0, 0.7246], ["S", "2n", 0.2662, 0.5, 0.2771]], "relaxed_in": "r²SCAN", "starting_structure": "a calculated one from the Alexandria database"}, "ground_state": {"method": "r²SCAN", "program": "our DFT code", "energy_above_hull_meV_per_atom": 6, "magnetic_order": "none"}, "notes_on_the_results": {"notes": ["Part of Tl 6p lies far down, among the s bands, which pull its lower mark down to −12.2 eV, and can pull its centre too, which comes out at −5.47 eV, so neither is given as a value.", "Part of In 5p lies far down, among the s bands, which pull its lower mark down to −12.3 eV, and can pull its centre too, which comes out at −5.65 eV, so neither is given as a value.", "The remaining notes are on the crystal's structure and ground state.", "Without spin–orbit coupling, a narrow gap in r²SCAN of a compound of Sb, Te, Hg or Tl can be too wide as well as too narrow."]}, "run_times": {"this_property": ["Our DFT code, r²SCAN single point with density of states (8 atoms, 112 k-points, 1,134-point k-mesh for the density of states): 19 s on 16 vCPUs (Intel Xeon)."]}}